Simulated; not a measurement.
{"formula": "Ba4Sr3", "space_group": "I4/mmm", "property": "orbital make-up of the electronic states", "method": {"name": "r²SCAN, with Löwdin's projections of the states", "program": "our DFT code", "known_error": "In our tests on 61 crystals, our DFT code and VASP agreed within 0.05 eV on a centre and 1 point on a share nine times in ten, but another choice of orbitals often changes a share by 10 to 60% of itself, and typically moves a centre by 0.1 eV, or by 0.3 for an early metal's d and 0.7 for a metal's p."}, "notes": ["Our DFT code projects the states on free atoms' orbitals, made orthogonal by Löwdin's method, and our own script averages over energy, so counts and shares are approximate."], "caution": "The crystal's structure or ground state is in some doubt; see the notes after the results.", "values": {"filled_shells": null, "shares_at_the_fermi_level_percent": null}, "structure": {"cell": {"a": 4.99, "c": 35.318}, "sites": [["Ba", "4e", 0, 0, 0.2885], ["Ba", "4e", 0, 0, 0.4296], ["Sr", "2a", 0, 0, 0], ["Sr", "4e", 0, 0, 0.141]], "relaxed_in": "r²SCAN", "starting_structure": "a calculated one from the Alexandria database"}, "ground_state": {"method": "r²SCAN", "program": "our DFT code", "energy_above_hull_meV_per_atom": 0, "magnetic_order": "ferromagnetic"}, "notes_on_the_results": {"notes": ["A run for this analysis departs from the ground state's: the energy differs by over 25 meV per atom and a moment differs by 0.28 μB. So one of the two isn't converged, or they are in different states. For that reason its figures, which follow, don't count as the crystal's values. Filled states per atom, of the shells that this analysis covers, with their centre, and in brackets their mean energies around the 10% and the 90% mark: Ba 5p, 6.0 electrons at −14.69 eV (−14.82 to −14.63). Energies are from the Fermi level, and states are counted down to −17 eV. A shell may have gaps between its marks, and a little weight in a distant band can pull either one far out.", "A run for this analysis departs from the ground state's: the energy differs by over 25 meV per atom and a moment differs by 0.28 μB. So one of the two isn't converged, or they are in different states. For that reason its figures, which follow, don't count as the crystal's values. States at the Fermi level, per eV and per atom of each element: Ba 5d 0.653 and Sr 4d 0.444. So the states there are 59% Ba 5d, 30% Sr 4d and 10% in other orbitals. The d shells of Ba and Sr are wide enough to take in part of their neighbours' states, so their shares can be too high. All the states, of both spins, per eV and atom: 0.629 at the Fermi level. Below it they average 1.487 over 0.3 eV and 1.009 over 1.5 eV, and above it 1.602 and 2.031. Averaged over about 0.1 eV, the curve that gives those means has 1.227 at its own Fermi level, so the figures at the Fermi level depend much on how the states are smeared and sampled. Within 1.5 eV of the Fermi level, and averaged over about 0.1 eV, that density is highest (2.68) at +1.15 eV. It is lowest (0.59) at the lower end of that range.", "The remaining notes are on the crystal's structure and ground state.", "DFT often gives a metal weak moments that the real one lacks, so this one's may not be real."]}, "run_times": {"this_property": ["Our DFT code, r²SCAN single point with density of states, 4 runs (7 atoms, 13×13×13 k-mesh for the density of states, spin-polarised): from 1.8 min (7×7×7 k-mesh) to 4.2 min (11×11×11 k-mesh) on 16 vCPUs (AMD EPYC), summing to 12 min.", "Of these, the runs added for the analysis of the shells (methods run: r²SCAN) used 96 vCPU-minutes.", "Of these, the runs added for the analysis of the Fermi level (methods run: r²SCAN) used 90 vCPU-minutes.", "A calculation may also rest on runs that weren't added for it."]}}